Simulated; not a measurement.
{"formula": "Ca3IrZn", "space_group": "P2_1/c", "property": "plasma frequency and Fermi velocity", "method": {"name": "r²SCAN", "program": "The DFT code and BoltzTraP2 26.3.1", "known_error": "In our tests on 28 metals, its plasma frequencies missed the measured ones by 13% in the median and were mostly too high, most of all in the magnets Fe and FeSn, at 1.7 and 2.6 times the measured."}, "notes": ["BoltzTraP2 interpolated the bands from 6168 irreducible k-points. The sums over the Fermi surface are at 300 K, without spin–orbit coupling. The plasma frequency is Drude's, unscreened. All electrons are taken to have one mean free path λ, which isn't calculated. Correlations that make electrons heavier are left out."], "values": {"plasma_frequency_eV": 2.68, "rms_fermi_velocity_1e5_m_per_s": 3.22, "resistivity_times_mean_free_path_1e-16_ohm_m2": 24.2, "lowest_plasma_frequency_eV": 2.18, "highest_plasma_frequency_eV": 3.3, "resistivity_times_mean_free_path_along_best_axis_1e-16_ohm_m2": 16.3, "resistivity_times_mean_free_path_along_worst_axis_1e-16_ohm_m2": 34.1}, "structure": {"cell": {"a": 6.774, "b": 7.729, "c": 10.005, "beta": 92.3}, "sites": [["Ca", "4e", 0.1663, 0.1379, 0.4139], ["Ca", "4e", 0.2044, 0.5417, 0.6085], ["Ca", "4e", 0.2844, 0.5156, 0.2259], ["Ir", "4e", 0.0566, 0.7297, 0.8548], ["Zn", "4e", 0.4085, 0.6944, 0.9316]], "relaxed_in": "r²SCAN", "starting_structure": "a calculated one from the Alexandria database"}, "ground_state": {"method": "r²SCAN", "program": "dft", "energy_above_hull_meV_per_atom": 46, "magnetic_order": "none"}, "notes_on_the_results": {"notes": ["The plasma frequency is 3.30 eV at 15° from the normal to the bc plane, 2.42 along b and 2.18 at 15° from c, with a root mean square of 2.68. On their own k-mesh, these sums have 0.69 states per eV and atom at the Fermi level.", "The resistivity times λ is 16.3 × 10⁻¹⁶ Ω m² at 13° from the normal to the bc plane, 29.9 along b and 34.1 at 13° from c, with a harmonic mean of 24.2."]}, "run_times": {"this_property": ["r²SCAN single point with band energies, 18 runs (20 atoms, 96 k-points): from 20 s (bands at 45 k-points) to 3.2 min (bands at 1,028 k-points) on 16 vCPUs, summing to 22 min.", "BoltzTraP2, band interpolation and Boltzmann transport, 5 runs (20 atoms): from 2 s (9 bands, 45 irreducible k-points) to 34 s (10 bands, 2,286 irreducible k-points) on 4 vCPUs (AMD EPYC), summing to 48 s.", "BoltzTraP2, band interpolation and Boltzmann transport (20 atoms, 10 bands, 6,168 irreducible k-points): 1.9 min on 32 vCPUs (AMD EPYC).", "Together these used 6.9 vCPU-hours."]}}